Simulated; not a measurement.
{"formula": "ZnGeO3", "space_group": "R-3", "property": "point defect", "of": {"defect": "Cl on O's site"}, "method": {"name": "r²SCAN supercell at one k-point, searched from several starting structures in PBEsol, relaxed in VASP, given its energies by single points in our DFT code, corrected for its size, and set against HSE06's band edges", "program": "VASP 6.6.1 for the supercells' structures, with our DFT code for their energies, our DFT code for the band edges and the permittivity, and pydefect 0.10.1 for the correction", "known_error": "Twenty donors' levels were 0.15 eV from measured ones on average, but the seven deeper than 0.1 eV were 0.4 off and the worst 1.4; formation energies were 0.5 eV off for Schottky and Frenkel pairs, nearly all in halides, and a like calculation of neutral oxygen vacancies was 0.8 eV off. All those tests but the oxygen vacancies' had VASP's energies for the supercells, and not our DFT code's. The cells weren't relaxed again in our DFT code, which would usually change the energies only slightly."}, "notes": ["Charges from +1 to −1 were calculated, in a supercell of 80 atoms whose images lie 9.9 Å apart. There, at one mean-value k-point, away from Γ, VASP relaxed nine defect structures with PBEsol, and then, with r²SCAN, the best at each charge that the defect held. A relaxation stops, often at its first step in the second functional, once it is predicted to gain under 4 meV more in the first or 8 meV in the second, and that gain is counted. One that runs out of steps may have up to 50 meV left. The size correction (after Kumagai and Oba) uses a static permittivity of 11.9 to 18.6 by axis.", "The remaining notes are on the crystal's structure and ground state.", "The gap in r²SCAN is typically 20 to 30% too narrow, by our tests."], "caution": "Some of these results are doubtful; see the notes after them.", "structure": {"cell": {"a": 4.966, "c": 13.852}, "sites": [["Zn", "6c", 0, 0, 0.1326], ["Ge", "6c", 0, 0, 0.3437], ["O", "18f", 0.015, 0.3765, 0.9237]], "relaxed_in": "r²SCAN", "starting_structure": "a calculated one from the Materials Project"}, "values": {"host_band_gap_eV": 4.42, "stable_charges": [1, 0], "transition_levels": [{"charges": "+1/0", "above_valence_band_eV": 4.4, "below_conduction_band_eV": 0.02, "kind": "shallow donor"}], "formation_energy_with_fermi_level_at_valence_band_top_eV": {"+1": -0.75, "0": 3.65}, "formation_energy_with_fermi_level_in_mid_gap_eV": 1.46, "growth_for_these_energies": {"favours_the_defect": "most", "chemical_potentials_from_elements_at_0_K_eV": {"Cl": -1.73, "O": -2.73}, "in_equilibrium_with": ["the phases into which the crystal would decompose, in its place", "elemental Ge", "solid GeO₂ from the Materials Project", "solid ZnCl₂ from the Materials Project"]}}, "ground_state": {"method": "r²SCAN", "program": "our DFT code", "energy_above_hull_meV_per_atom": 16, "magnetic_order": "none"}, "notes_on_the_results": {"notes": ["Aligned by the mean electrostatic potential, HSE06's valence-band top lies 0.91 eV below r²SCAN's, and its conduction-band bottom 0.33 eV above r²SCAN's, whose gap is 3.18 eV with the supercell's settings. Unless it is said below, a deep level stays put while those edges move, so its depth changes by that edge's shift.", "The formation energies and levels are from single points in our DFT code with r²SCAN, at the same k-point, on the structures that VASP relaxed: the perfect cell's and the defect's at charges of +1 and −1. The elements' energies are our DFT code's too, as the chemical potentials are. The structures, the spins, the orbitals that decide which states count and the band masses are VASP's. So are r²SCAN's own gap and band edges above.", "The level (+1/0) is shallow: no deeper state of its electron was found by a search that began in PBEsol, and a hydrogen-like model with a calculated band mass of 0.26 free-electron masses binds it by roughly 0.019 eV.", "At a charge of +1, it has 2 Zn at 2.25 to 2.40 Å, 2 Ge at 2.27 to 2.42 Å and 1 O at 2.74 Å, where O had 2 Ge at 1.87 to 1.93 Å and 2 Zn at 1.99 to 2.30 Å, and lies 0.4 Å off the site.", "These energies put the crystal 16 meV per atom above its competing phases of other formulas, which is within the functional's error, so it is taken as level with them, which narrows the chemical potentials' range or fixes them.", "At a charge of −1 the extra electrons spread widely from each of the search's usual starting structures that settled in PBEsol, whose conduction band lies too low. So four distorted starting structures were relaxed again at a k-point where that band lies 0.86 eV higher. The lowest structure that kept those electrons localised was relaxed in r²SCAN at the usual k-point, and kept them there too.", "With the Fermi level at the valence-band top, the formation energy is 9.50 eV at a charge of −1. By these runs that charge is never stable, and in a larger cell the defect may not keep it.", "Cl₂ and O₂ are taken as no richer than at 1000 K and 1 bar, and all else is at 0 K. With the Fermi level less than 0.75 eV above the valence-band top its energy is below zero, so it would form until it had pushed the Fermi level back.", "Only the nearest neighbours are listed, so longer bonds may be left out. HSE06 often makes so wide a gap too narrow, by a few tenths of an eV or, in the widest, by over 2 eV, so levels may lie further from one edge or both than is given, and one just inside the true gap may be missed. The edges' error also passes into the formation energies of charged states, and of those with a shallow or localised carrier.", "The remaining notes are on the crystal's structure and ground state.", "Learned potentials relaxed some other structures of this formula and put them higher, and DFT didn't calculate them, so one may still be lower."]}, "run_times": {"this_property": ["Our DFT code, r²SCAN single point, 4 runs: from 5 s (10 atoms, 98 k-points) to 23 s (80 atoms, 1 k-point) on 4 vCPUs (Intel Xeon), summing to 61 s.", "Our DFT code, HSE06 single point with band energies (10 atoms, 4×4×4 k-mesh, bands at 1 k-point): 23 s on 16 vCPUs (AMD EPYC).", "Our DFT code, r²SCAN single point with band energies (10 atoms, 6×6×6 k-mesh, bands at 4 k-points): 7 s on 4 vCPUs (Intel Xeon Platinum 8175M).", "Our DFT code, r²SCAN DFPT Γ-point phonons, permittivity and Born charges with their ground state (10 atoms, 98 k-points, further k-points of its own for the field's response): 24 s on 4 vCPUs (AMD EPYC).", "pydefect, finite-size charge corrections, 13 runs: 2 to 4 s each on 4 vCPUs (AMD EPYC), summing to 37 s.", "Its runs, timed or not, include those on the perfect crystal, and any on an element, but not those behind its hull of competing phases."]}}